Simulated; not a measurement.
{"formula": "TlPuVO6", "space_group": "C2", "property": "band gap", "method": {"name": "HSE06, without phonons or spin–orbit coupling", "program": "dft", "known_error": "We have no test on such magnets, and in our tests on four magnetic dioxides of actinides HSE06 missed the measured gap by 0.3 eV on average."}, "notes": ["The least direct gap is taken within one spin.", "Spin–orbit coupling, which is left out, splits a partly filled f shell, and may change this gap markedly.", "Coordinates of k are in the reciprocal axes of the conventional cell.", "The remaining notes are on the crystal's structure and ground state.", "A partly filled 5f shell has several states in r²SCAN, and a calculation can end in one that is up to 0.1 eV per atom above the lowest, with another gap and another ranking of the magnetic orders.", "r²SCAN puts the filled 5f levels of plutonium too high and the empty ones too low, so the real gap may be much wider than r²SCAN's, as it was by 1.5 to 2 eV in our tests of three dioxides.", "r²SCAN can choose the wrong magnetic order, or give one to a crystal that really has none."], "caution": "The crystal's structure or ground state is in some doubt; see the notes after the results.", "structure": {"cell": {"a": 5.014, "b": 11.19, "c": 5.894, "beta": 95.98}, "sites": [["Tl", "2a", 0, 0, 0], ["Pu", "2b", 0, 0.7162, 0.5], ["V", "2b", 0, 0.4383, 0.5], ["O", "4c", 0.1413, 0.5387, 0.3325], ["O", "4c", 0.2486, 0.7175, 0.7338], ["O", "4c", 0.248, 0.8565, 0.3473]], "relaxed_in": "r²SCAN", "starting_structure": "a calculated one from the Alexandria database"}, "values": {"band_gap_eV": 2.69, "gap_type": "indirect", "valence_top_at": "zone-boundary point k = (0, 0, 0.5)", "conduction_bottom_at": "zone-boundary point k = (0, 1, 0.5)", "least_direct_gap_eV": 2.74, "least_direct_gap_at": "zone-boundary point k = (0, 0, 0.5)", "band_gap_with_spin_orbit_eV": null}, "ground_state": {"method": "r²SCAN", "program": "dft", "energy_above_hull_meV_per_atom": 38, "band_gap_eV": 1.44, "band_gap_with_spin_orbit_eV": 1.37, "magnetic_order": "ferromagnetic", "kind_of_order_is_decided_in_this_method": false}, "notes_on_the_results": {"notes": ["Both edges belong to the majority spin.", "HSE06 with spin–orbit coupling isn't set up here for magnets. The change that the coupling makes in r²SCAN would leave a gap of 2.61 eV, but what it does to this partly filled shell there needn't hold in HSE06.", "The remaining notes are on the crystal's structure and ground state.", "The ground state's moments on plutonium are the spins alone, without the orbital moments that spin–orbit coupling brings. The real moments on plutonium, and their order, may be quite different, or they may vanish.", "The magnetic order is undecided, since the lowest states are too close to rank with confidence."]}, "run_times": {"this_property": ["HSE06 single point with band energies, 2 runs (9 atoms, 45 k-points, bands at 7 k-points, spin-polarised): 2.9 to 3.3 min each on 16 vCPUs (Intel Xeon).", "PBEsol+U single point, 2 runs (9 atoms, 3×3×3 k-mesh, spin-polarised): 14 to 19 s each on 4 vCPUs (Intel Xeon).", "PBEsol+U search for the lowest filling of the orbitals (9 atoms, 3×3×3 k-mesh, spin-polarised, light settings): 2.2 min on 4 vCPUs (Intel Xeon).", "Together these used 1.8 vCPU-hours."]}}